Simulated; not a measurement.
{"formula": "Mg2InAl", "space_group": "R-3m", "property": "optical response and colour of a metal", "method": {"name": "r²SCAN", "program": "dft", "known_error": "In our tests on 21 metals, its reflectance near 633 nm missed the measured one by 4 percentage points in the median, but by 19 to 28 in copper, TiN and AuAl₂, and in an earlier test by 38 in VN."}, "notes": ["The spectrum is that of independent particles, without local fields or spin–orbit coupling. The free electrons' damping isn't calculated, but taken as 0.1 eV. The transitions between bands are smeared by 0.1 eV, and their lifetimes, which would smooth peaks and dips, are left out.", "A reflectance is a flat surface's at normal incidence, and the colour is that of its mirror reflection in daylight. They and ε are means over polarisations. The film is free-standing and has that mean ε, and the sunlight is AM1.5G. The sphere is far smaller than the wavelength, and a value for a range is a mean over photon energy. The dip is the lowest clear local minimum from 390 to 750 nm, and its place is only rough.", "The lowest plasmon is taken as the first energy at which ε₁ rises through zero with an ε₂ under 2, or under 5 if that zero is sharp. The strongest peak of energy loss can lie far higher. Over 8 eV ε₁ often grazes zero, so the plasmon can be many eV wide, and another zero could have counted. Its energy hasn't been tested against measurement."], "structure": {"cell": {"a": 3.211, "c": 28.706}, "sites": [["Mg", "6c", 0, 0, 0.2465], ["In", "3a", 0, 0, 0], ["Al", "3b", 0, 0, 0.5]], "relaxed_in": "r²SCAN", "starting_structure": "a calculated one from the Alexandria database"}, "values": {"unscreened_plasma_energy_of_free_electrons_eV": 8.98, "least_unscreened_plasma_energy_over_polarisations_eV": 8.07, "polarisation_of_plasmon_and_onset": "across c", "lowest_plasmon_eV": 12.08, "interband_onset_eV": null, "reflectance_percent": {"450 nm": 85, "550 nm": 84, "633 nm": 77, "650 nm": 74}, "permittivity_at_633_nm": {"ε1": -27, "ε2": 35}, "dip_in_reflectance": {"wavelength_nm": 690, "reflectance_percent": 71}, "interband_ε2": {"0.5 eV": 91, "0.75 eV": 52, "1 eV": 28, "1.25 eV": 22, "1.5 eV": 15, "2 eV": 32, "3 eV": 6.5, "5 eV": 1.1}, "plasmonic_quality_−ε1/ε2_at_633_nm": 0.78, "colour_CIELAB": {"L*": 93, "a*": -2, "b*": -1, "C*": 3}, "sunlight_absorbed_by_an_opaque_piece_percent": 15, "daylight_through_a_10_nm_film_percent": 13, "width_of_hyperbolic_range_eV": 0.0, "absorption_of_a_small_sphere_in_water_um2_per_um3": {"400 to 700 nm": 5.9, "700 to 1350 nm": 1.9}, "mean_interband_ε2_from_800_to_2500_nm": 39}, "ground_state": {"method": "r²SCAN", "program": "dft", "energy_above_hull_meV_per_atom": 94, "magnetic_order": "none"}, "notes_on_the_results": {"notes": ["The free electrons' plasma energy is 8.98 eV (9.4 across c and 8.1 along c). The plasmon is given for light polarised across c, where the crystal conducts best. With the transitions between bands, the lowest plasmon lies at 12.08 eV, where that polarisation's ε₁ rises through zero and ε₂, with the free electrons' part, is 0.05.", "Up to 8 eV, the mean ε₂ of the transitions between bands has a local peak of 34 at 1.9 eV. For light polarised across c, the ε₂ of the transitions between bands is already over 1 at 0.3 eV, the lowest energy that is looked at, so no onset is given. But it falls under 1 higher up. Counting only energies below 5 eV, it stays there longest from 4.69 eV, and that stretch lasts up to 18 eV, as far as is looked. A clear window, in which it stays under 1 just above the plasmon, is looked for only where the plasmon lies under 5 eV.", "At 633 nm, depending on the polarisation, it reflects 79% across c and 73% along c, a contrast of 6 points.", "Between 0.5 and 5 eV, a small sphere of it in water absorbs with its most prominent peak at 1.76 eV, where its cross-section for each volume is 5.9 μm² per μm³ and ε is −15 + 26i for the polarisation that absorbs most. By 5 eV that cross-section has risen further, to 85. The sphere's plasmon needs ε₁ near −3.5 and a small ε₂."]}, "run_times": {"this_property": ["r²SCAN single point with independent-particle optics (4 atoms, 784 k-points, 46 bands, k·p interpolation between the k-points): 37 s on 4 vCPUs (Intel Xeon)."]}}